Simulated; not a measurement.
{"formula": "BaAgAsS3", "space_group": "C2/m", "property": "Bader charges", "method": {"name": "r²SCAN+rVV10, with Bader's analysis of the density", "program": "our DFT code", "known_error": "In our tests on over 100 crystals, our DFT code's and VASP's mean charges of an element differed by 0.01 e in the median, and by about 0.3 e at most, in perchlorates, where our DFT code's match a calculation with all the electrons."}, "notes": ["Sites are numbered by element in the order of the structure's list, and are given only where an element's atoms differ by 0.05 e or more.", "A Bader charge is not an oxidation state: in a salt it's usually smaller, and in an alloy it also counts how the atoms share the space.", "Our own script averages the atoms' charges, and gives any maximum of the density on a bond between two like atoms of a non-metal or metalloid to those atoms.", "The remaining notes are on the crystal's structure and ground state.", "r²SCAN+rVV10 puts Cu's and Ag's filled d levels too high, so such a compound's gap is typically 0.6 to 1.1 eV too narrow, and can close."], "values": {"mean_charges_e": {"Ag": 0.4, "Ba": 1.52, "As": 0.75, "S": -0.89}, "charges_of_unlike_sites_e": {"S1": -0.83, "S2": -0.92}, "mean_basin_volumes_Å3": {"Ag": 20.8, "Ba": 26.9, "As": 20.2, "S": 27.1}}, "structure": {"cell": {"a": 10.312, "b": 7.366, "c": 8.525, "beta": 112.69}, "sites": [["Ag", "4g", 0, 0.1975, 0], ["Ba", "4i", 0.2067, 0, 0.6695], ["As", "4i", 0.404, 0, 0.3109], ["S", "4i", 0.242, 0, 0.0547], ["S", "8j", 0.0412, 0.2549, 0.303]], "relaxed_in": "r²SCAN+rVV10", "starting_structure": "a calculated one from the Alexandria database"}, "ground_state": {"method": "r²SCAN+rVV10", "program": "our DFT code", "energy_above_hull_meV_per_atom": 61, "magnetic_order": "none"}, "run_times": {"this_property": ["Our DFT code, r²SCAN+rVV10 single point with Bader charges (12 atoms, 144 k-points): 13 s on 16 vCPUs (AMD EPYC)."]}}